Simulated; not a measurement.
{"material": "amorphous SiO₂/largely crystalline HfO₂ with an oxide layer of 75% P and 25% In", "family": "dipole layers between amorphous silica and largely crystalline hafnia", "design": {"dopant": "P", "codopant": "In", "share": 25}, "added_cations_1e14_per_cm2": {"In": 1.81, "P": 5.44}, "method": "Learned potentials made this structure. NEP89 quenched the two films, and PET-MAD relaxed them, and then, with every mass set to 25 u, melted the middle of the stack at 5000 K, held it at 3200 K for 4.5 ps, cooled it to 1400 K in 9 ps and then to 100 K, and relaxed it. r²SCAN at 500 eV (PAW, Γ point, dipole correction) then relaxed it for up to 12 steps, towards 0.12 eV/Å. Atoms tagged 0 stayed where the potentials put them, and those tagged 2 moved as one body. The undoped stacks' and crystalline oxides' values were calculated beforehand in the DFT code, with the same PAW files. A threshold shift is the vacuum step of a blank, which is the same stack with a layer of HfO₂, less this stack's. In trials with P alone, no chain of bonds joined the silica to the hafnia in 3 of 16 cells. The shift of such a cell is that of two separate faces with the oxide between them, and not of a bonded gate stack.", "check_against_measurements": "This method missed its check: for six elements, differences between mean shifts were 0.32 V off, where 0.25 was allowed and predicting no change gives 0.44. That supports a large change's direction, and not its size. The other quantities are unchecked. No measured shift was compared for In. No measured shift was compared for P.", "limits": "There is no silicon channel, gate metal or fixed charge, and the layer was put at the interface by hand. The potentials have no explicit long-range electrostatics. PET-MAD's energies favour large dipoles more than r²SCAN's do, so it probably exaggerates differences between layers. The slab's free faces can set its gap. The melt's height is fixed by an assumed volume for each oxide, which the added thickness mostly repeats.", "note": "This is one small glass. Its step scatters from glass to glass by 0.6 to 1.2 V, depending on the layer, so only the mean of many is a prediction. A state's shares are as the DFT code divides it among the atoms, and another division would give other shares.", "zero_of_the_shifts": "The blank only adds HfO₂ to HfO₂, which should shift nothing, yet its vacuum step lies 0.26 ± 0.05 V from that of the stack with no layer, for an unknown cause. So the zero of these shifts is unsure by about that much, and those from the blank were mostly more negative than the measured ones.", "threshold_shift_of_all_cells_V": {"mean": -0.354, "standard_error": 0.098, "cells": 124, "mean_from_the_stack_with_no_layer": -0.081}, "r2SCAN": {"vacuum_step_hafnia_less_silica_eV": -0.511, "slab_gap_eV": 3.771, "highest_filled_state_shares": {"O": 0.96, "Si": 0.0, "Hf": 0.04, "P": 0.0, "In": 0.0}, "lowest_empty_state_shares": {"O": 0.51, "Si": 0.03, "Hf": 0.14, "P": 0.01, "In": 0.32}, "threshold_shift_V": -1.074, "largest_force_left_eV_per_angstrom": 0.106, "dopants": {"In": {"effective_coordination_number": 4.58, "oxygen_bond_angstrom": 2.107, "share_of_its_oxygens_on_Si": 0.3, "share_of_its_oxygens_on_Hf": 0.5}, "P": {"effective_coordination_number": 3.97, "oxygen_bond_angstrom": 1.539, "share_of_its_oxygens_on_Si": 0.21, "share_of_its_oxygens_on_Hf": 0.71}}, "Si_O_Si_bridges": 44, "oxygens_on_one_Si": 8, "O_O_bonds": 0}, "structure_from_the_learned_potentials": {"cell_angstrom": [10.5, 10.5, 30.0], "elements": "O O Si O O O O Si O O O Si O O O Si O Si Si O O O O O O O Si O Si Si O O O Si O O Si O Si O Si O O O O Si O O Si O Si O O O O Si O O Si O O Si Si O O Si Si O Si Si O O O Hf O Hf O Hf Hf Hf Hf Hf O O O O O Hf O O O O O O O Hf O Hf O Hf O Hf O O Hf O Hf O Hf O O O Hf O O O O Hf O O O O O Hf O Hf Hf O O O Hf O Hf O O O O Hf O Hf O O O O P P O P O O O P O O P O O O O O O O O O O In In O P O", "tags": "01110110011110011111010011011001010100000110011000001100011110110000110111122212122222121112121122212221112212111122212212121121121111112222212111111111111111111111111111", "positions_angstrom": [[8.967, 6.445, 8.32], [8.486, 8.59, 12.711], [1.192, 3.529, 13.198], [4.786, 7.008, 9.717], [9.405, 0.626, 8.206], [9.826, 7.083, 16.042], [9.239, 4.909, 10.423], [9.169, 3.607, 6.451], [5.308, 5.463, 5.492], [6.307, 6.993, 12.532], [6.547, 10.218, 12.432], [4.986, 9.911, 12.571], [4.19, 0.617, 11.898], [7.286, 8.563, 8.084], [1.901, 3.538, 7.733], [1.427, 1.985, 10.786], [8.661, 0.14, 10.935], [1.981, 4.326, 9.125], [9.703, 10.468, 9.678], [3.018, 9.2, 9.791], [4.008, 9.13, 7.573], [3.582, 4.718, 9.331], [6.119, 5.39, 7.925], [0.86, 5.498, 8.993], [6.241, 2.307, 13.733], [8.656, 6.051, 12.607], [3.455, 10.267, 8.568], [4.627, 8.622, 11.717], [4.434, 1.519, 10.582], [6.698, 5.622, 6.373], [3.082, 10.198, 5.411], [0.565, 0.724, 10.227], [2.336, 0.606, 7.744], [8.164, 10.209, 12.443], [7.866, 4.524, 6.026], [1.383, 2.134, 12.396], [9.377, 0.523, 6.579], [7.292, 7.122, 6.017], [1.704, 3.716, 6.13], [3.676, 7.601, 5.277], [1.979, 0.696, 6.15], [2.95, 2.032, 10.299], [5.577, 2.581, 11.029], [3.804, 6.419, 7.457], [4.608, 0.813, 9.091], [2.671, 6.275, 12.922], [8.73, 0.543, 13.664], [8.884, 2.026, 6.127], [8.414, 7.812, 8.994], [9.402, 3.874, 8.036], [4.685, 5.792, 8.648], [0.396, 0.261, 6.002], [1.076, 3.452, 10.193], [2.311, 4.669, 12.885], [2.661, 4.949, 5.568], [9.754, 5.168, 8.941], [0.123, 4.007, 5.769], [10.24, 4.098, 12.839], [7.834, 7.292, 12.002], [2.789, 6.878, 11.399], [7.734, 7.426, 10.418], [7.172, 8.71, 6.45], [9.01, 4.6, 11.966], [7.822, 3.531, 12.027], [8.358, 9.813, 6.081], [4.127, 9.036, 5.956], [3.829, 6.07, 5.874], [2.122, 2.226, 5.574], [3.743, 7.937, 10.58], [6.301, 3.145, 12.402], [5.762, 9.239, 5.784], [9.654, 8.852, 9.342], [9.374, 3.355, 18.747], [4.83, 4.522, 19.096], [8.323, 0.944, 17.256], [3.798, 9.478, 23.188], [0.297, 5.596, 24.668], [2.045, 1.641, 24.291], [2.26, 0.436, 16.732], [7.294, 4.234, 23.198], [2.152, 5.772, 20.598], [2.046, 6.893, 24.296], [9.036, 5.644, 22.716], [7.298, 8.041, 24.723], [9.034, 0.393, 22.705], [0.296, 8.039, 24.719], [7.891, 1.371, 20.008], [0.296, 4.23, 23.193], [3.757, 7.259, 20.532], [9.348, 2.742, 15.67], [5.715, 2.605, 19.545], [5.549, 8.363, 22.907], [4.206, 6.358, 13.69], [2.045, 5.643, 22.713], [0.615, 4.305, 21.038], [0.536, 6.188, 17.746], [7.294, 2.789, 24.72], [7.296, 9.48, 23.188], [9.042, 3.117, 22.904], [5.544, 8.17, 20.626], [9.045, 8.363, 22.904], [0.295, 9.479, 23.189], [7.29, 0.347, 24.662], [0.247, 1.216, 20.112], [3.318, 7.958, 18.361], [1.508, 7.21, 19.323], [9.042, 1.643, 24.29], [5.544, 3.117, 22.907], [1.858, 10.487, 20.504], [5.547, 5.646, 22.714], [2.292, 9.868, 18.573], [4.075, 3.555, 17.526], [7.608, 2.523, 18.517], [6.018, 0.143, 15.776], [3.797, 0.344, 24.661], [2.047, 3.114, 22.901], [0.296, 2.787, 24.714], [8.981, 10.358, 20.581], [5.543, 0.394, 22.703], [3.796, 8.038, 24.718], [2.956, 1.668, 20.077], [2.046, 8.364, 22.904], [5.084, 9.222, 19.059], [5.548, 6.893, 24.301], [3.837, 9.851, 21.104], [7.809, 7.329, 15.742], [5.544, 1.64, 24.291], [7.228, 9.39, 21.095], [6.163, 2.513, 16.742], [0.288, 0.346, 24.661], [4.721, 0.844, 19.865], [8.282, 9.196, 16.317], [0.628, 3.088, 19.459], [1.61, 7.083, 13.752], [0.257, 9.404, 21.11], [0.027, 10.13, 16.899], [7.293, 5.597, 24.678], [9.045, 6.894, 24.3], [3.793, 2.786, 24.72], [3.796, 4.23, 23.195], [2.043, 0.391, 22.708], [1.97, 7.315, 16.886], [3.796, 5.596, 24.67], [1.665, 4.758, 18.786], [5.674, 5.922, 13.465], [0.262, 3.133, 16.026], [3.988, 9.261, 16.513], [7.685, 6.1, 18.829], [3.742, 4.522, 20.766], [9.197, 6.138, 18.883], [4.473, 9.649, 14.091], [5.142, 9.458, 15.502], [6.596, 5.811, 14.668], [3.693, 1.816, 15.77], [4.628, 2.253, 16.892], [1.011, 2.219, 17.081], [8.946, 9.494, 18.732], [6.956, 6.836, 19.95], [4.359, 1.066, 17.883], [5.986, 8.187, 15.397], [0.306, 4.571, 16.532], [1.201, 3.085, 14.772], [4.409, 6.262, 18.267], [7.016, 4.669, 18.869], [7.248, 6.66, 17.46], [7.563, 1.475, 15.092], [0.962, 8.245, 15.268], [5.544, 4.616, 12.656], [9.076, 10.063, 17.313], [1.82, 10.06, 15.126]]}, "structure_after_r2SCAN": {"cell_angstrom": [10.5, 10.5, 30.0], "elements": "O O Si O O O O Si O O O Si O O O Si O Si Si O O O O O O O Si O Si Si O O O Si O O Si O Si O Si O O O O Si O O Si O Si O O O O Si O O Si O O Si Si O O Si Si O Si Si O O O Hf O Hf O Hf Hf Hf Hf Hf O O O O O Hf O O O O O O O Hf O Hf O Hf O Hf O O Hf O Hf O Hf O O O Hf O O O O Hf O O O O O Hf O Hf Hf O O O Hf O Hf O O O O Hf O Hf O O O O P P O P O O O P O O P O O O O O O O O O O In In O P O", "tags": "01110110011110011111010011011001010100000110011000001100011110110000110111122212122222121112121122212221112212111122212212121121121111112222212111111111111111111111111111", "positions_angstrom": [[8.967, 6.445, 8.32], [8.436, 8.626, 12.709], [1.162, 3.537, 13.144], [4.783, 7.021, 9.7], [9.405, 0.626, 8.206], [9.615, 7.194, 15.905], [9.199, 4.929, 10.406], [9.169, 3.607, 6.451], [5.308, 5.463, 5.492], [6.258, 7.083, 12.523], [6.473, 10.221, 12.382], [4.903, 9.954, 12.502], [4.141, 0.68, 11.834], [7.286, 8.563, 8.084], [1.901, 3.538, 7.733], [1.396, 1.983, 10.758], [8.607, 0.13, 10.888], [1.973, 4.32, 9.127], [9.686, 10.458, 9.67], [2.969, 9.202, 9.756], [4.008, 9.13, 7.573], [3.577, 4.718, 9.327], [6.119, 5.39, 7.925], [0.86, 5.498, 8.993], [6.102, 2.369, 13.645], [8.583, 6.064, 12.592], [3.455, 10.267, 8.568], [4.562, 8.653, 11.664], [4.399, 1.578, 10.531], [6.698, 5.622, 6.373], [3.082, 10.198, 5.411], [0.544, 0.704, 10.228], [2.336, 0.606, 7.744], [8.092, 10.238, 12.4], [7.866, 4.524, 6.026], [1.366, 2.131, 12.366], [9.377, 0.523, 6.579], [7.292, 7.122, 6.017], [1.704, 3.716, 6.13], [3.676, 7.601, 5.277], [1.979, 0.696, 6.15], [2.908, 2.065, 10.227], [5.532, 2.655, 10.948], [3.804, 6.419, 7.457], [4.608, 0.813, 9.091], [2.606, 6.256, 12.828], [8.62, 0.622, 13.592], [8.884, 2.026, 6.127], [8.414, 7.812, 8.994], [9.402, 3.874, 8.036], [4.685, 5.792, 8.648], [0.396, 0.261, 6.002], [1.03, 3.448, 10.168], [2.306, 4.642, 12.793], [2.661, 4.949, 5.568], [9.754, 5.168, 8.941], [0.123, 4.007, 5.769], [10.225, 4.13, 12.766], [7.793, 7.326, 11.993], [2.743, 6.871, 11.314], [7.711, 7.45, 10.408], [7.172, 8.71, 6.45], [8.965, 4.621, 11.946], [7.785, 3.543, 12.004], [8.358, 9.813, 6.081], [4.127, 9.036, 5.956], [3.829, 6.07, 5.874], [2.122, 2.226, 5.574], [3.705, 7.939, 10.532], [6.241, 3.212, 12.329], [5.762, 9.239, 5.784], [9.659, 8.843, 9.335], [9.09, 3.467, 18.528], [4.517, 4.61, 18.939], [8.053, 1.08, 17.097], [3.456, 9.612, 22.991], [-0.046, 5.731, 24.471], [1.703, 1.775, 24.094], [1.99, 0.506, 16.584], [6.951, 4.368, 23.001], [1.826, 5.883, 20.426], [1.704, 7.028, 24.099], [8.694, 5.778, 22.519], [6.956, 8.176, 24.526], [8.692, 0.527, 22.508], [-0.046, 8.174, 24.521], [7.592, 1.491, 19.825], [-0.046, 4.365, 22.996], [3.45, 7.357, 20.337], [9.211, 2.797, 15.479], [5.418, 2.741, 19.414], [5.207, 8.498, 22.71], [4.122, 6.39, 13.601], [1.703, 5.777, 22.515], [0.284, 4.414, 20.84], [0.283, 6.299, 17.592], [6.951, 2.923, 24.523], [6.953, 9.614, 22.991], [8.7, 3.252, 22.707], [5.251, 8.244, 20.48], [8.703, 8.498, 22.707], [-0.047, 9.613, 22.992], [6.948, 0.481, 24.465], [-0.056, 1.326, 19.914], [3.07, 8.043, 18.219], [1.206, 7.334, 19.151], [8.699, 1.777, 24.093], [5.202, 3.251, 22.709], [1.548, 10.604, 20.319], [5.205, 5.78, 22.517], [2.037, 9.964, 18.404], [3.76, 3.625, 17.379], [7.31, 2.666, 18.359], [5.806, 0.231, 15.683], [3.455, 0.478, 24.464], [1.705, 3.248, 22.704], [-0.046, 2.921, 24.516], [8.662, 10.467, 20.399], [5.201, 0.528, 22.505], [3.454, 8.172, 24.521], [2.689, 1.764, 19.919], [1.704, 8.498, 22.707], [4.82, 9.307, 18.923], [5.205, 7.027, 24.104], [3.502, 9.937, 20.917], [7.616, 7.461, 15.635], [5.202, 1.774, 24.094], [6.893, 9.525, 20.903], [5.882, 2.636, 16.613], [-0.054, 0.48, 24.464], [4.458, 0.94, 19.754], [8.13, 9.359, 16.085], [0.333, 3.191, 19.261], [1.492, 7.028, 13.619], [-0.065, 9.526, 20.915], [-0.192, 10.353, 16.848], [6.95, 5.731, 24.481], [8.702, 7.028, 24.103], [3.45, 2.92, 24.523], [3.454, 4.364, 22.998], [1.701, 0.525, 22.511], [1.757, 7.372, 16.724], [3.454, 5.73, 24.473], [1.401, 4.869, 18.621], [5.596, 5.98, 13.401], [0.085, 3.234, 15.906], [3.755, 9.348, 16.38], [7.424, 6.221, 18.701], [3.418, 4.639, 20.602], [8.936, 6.22, 18.744], [4.296, 9.731, 13.984], [4.933, 9.547, 15.407], [6.465, 5.851, 14.631], [3.453, 1.862, 15.638], [4.358, 2.333, 16.77], [0.802, 2.359, 17.011], [8.622, 9.603, 18.543], [6.71, 6.934, 19.844], [4.129, 1.149, 17.764], [5.778, 8.275, 15.298], [0.068, 4.688, 16.352], [1.114, 3.148, 14.721], [4.173, 6.366, 18.11], [6.73, 4.803, 18.691], [7.019, 6.858, 17.354], [7.4, 1.524, 15.001], [0.81, 8.243, 15.068], [5.52, 4.705, 12.538], [8.844, 10.215, 17.157], [1.544, 10.109, 14.986]]}, "run_times": ["melt and quench of 2 cells with the learned potential PET-MAD, 64 runs (170 atoms): 2,141 to 4,055 s each on 4 vCPUs (AMD EPYC, Intel Xeon).", "r²SCAN relaxation, 128 runs (170 atoms): 120 to 1,456 s each on 16 vCPUs (AMD EPYC, Intel Xeon).", "HSE06 single point, 4 runs (170 atoms): 403 to 1,291 s each on 16 vCPUs (AMD EPYC, Intel Xeon)."]}